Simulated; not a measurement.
{"material": "amorphous Si₀.₈Zr₀.₂O₂ on 4H-SiC", "family": "amorphous insulators on GaN and silicon carbide", "design": {"channel": "4H-SiC", "host": "Si", "guest": "Zr", "share": 0.2, "nitrogen": 0}, "what": "one periodic stack of amorphous Si₀.₈Zr₀.₂O₂ and 4H-SiC(0001), with two interfaces", "formula": "Zr7C120H24O82Si148", "method": "Quenched from the melt with the learned potential PET-MAD, and partly relaxed in r²SCAN with the channel's inner planes held. The barriers use this stack's line-up, HSE06 edges for the channel, and dielectric-dependent PBE0 edges for the vibrating glass. The channel is two mirrored halves, whose backs are capped with hydrogen and face each other across a gap.", "check_against_measurements": {"summary": "Barriers for holes were compared with 18 photoemission values from three groups, mostly of simple oxides on GaN. A change of insulator within one group's values was 0.63 eV off, against 1.03 eV for predicting no change, but among the metal oxides alone it was hardly better than predicting no change. Barriers for electrons failed the same check (1.6 eV off, no better than no change), and oxynitrides, the interface's own dipole and the other properties are unchecked.", "properties": {"barrier for holes": {"bar": "missed, with an error in a change of 0.63 eV, where 0.5 was allowed and predicting no change gives 1.03", "least_change_taken_as_resolved": "0.65 eV"}}, "failed": {"barrier for electrons": "an error in a change of 1.63 eV, against a bar of 0.50 and 1.60 for predicting no change"}}, "known_limit": "Against 12 measured cases on GaN and SiC, ten of this method's conduction edges were within about 0.8 eV, as often high as low. MgO's was about 3 eV too low, and that of an oxide of Al and Ti 1.5 eV too high. So a change in the barrier for electrons between insulators was no better than predicting none.", "caveats": ["By our own rule, a cell is partly crystallised if its cations' strongest Bragg peak is over half a perfect crystal's. Glassy ones have 0.15 to 0.4 of it, and some lie between.", "The hybrid's gaps of these glasses can miss those of real films by about 2 eV either way. Silica's is 9.9 eV against a measured 8.9 (Afanas'ev and Stesmans, 2000), and MgO's barriers on GaN are 2.3 eV for holes and 0.1 for electrons, against a measured 1.2 and 2.8 (Supardan and colleagues, 2019)."], "against_photoemission": "This very pair wasn't compared. In the check's SiO₂ on 4H-SiC, the insulator's conduction edge over the channel's valence edge is 0.13 eV above one group's measured value, and the barrier for holes is 0.88 eV above one group's measured value. This design may miss by another amount.", "quench_ps": 13.8, "partly_crystallised": false, "strongest_bragg_peak_of_the_cations": 0.177, "barriers_ev": {"electrons": 2.314, "holes": 3.53}, "r2scan_gap_at_one_k_point_ev": 2.87, "largest_force_left_ev_angstrom": 0.067, "structure_from_learned_potential": {"lattice_angstrom": [[9.228, 5.328, 0.0], [-9.228, 5.328, 0.0], [0.0, 0.0, 45.83]], "sites_fractional": [["Si", 0.9974, 0.4954, 0.6011], ["Si", 0.1575, 0.8242, 0.5991], ["Si", 0.0088, 0.006, 0.5988], ["Si", 0.1783, 0.3413, 0.5989], ["Si", 0.3425, 0.667, 0.5977], ["Si", 0.3348, 0.1681, 0.5985], ["Si", 0.5052, 0.5003, 0.5966], ["Si", 0.6704, 0.8368, 0.5979], ["Si", 0.5022, 0.9995, 0.5979], ["Si", 0.6676, 0.334, 0.5976], ["Si", 0.8326, 0.665, 0.5968], ["Si", 0.8353, 0.1663, 0.598], ["C", 0.1679, 0.6623, 0.5863], ["C", 0.3307, 0.9962, 0.5864], ["C", 0.1712, 0.1715, 0.5843], ["C", 0.3398, 0.5017, 0.5831], ["C", 0.5033, 0.8352, 0.5836], ["C", 0.5008, 0.3314, 0.5836], ["C", 0.6685, 0.6697, 0.5837], ["C", 0.8392, 0.0018, 0.5846], ["C", 0.6684, 0.1678, 0.5842], ["C", 0.8366, 0.4993, 0.5841], ["C", 0.9991, 0.8345, 0.5843], ["C", 0.0042, 0.3339, 0.5862], ["Si", 0.1663, 0.6654, 0.544], ["Si", 0.3325, 0.9989, 0.5438], ["Si", 0.1674, 0.1679, 0.5432], ["Si", 0.3343, 0.5, 0.5426], ["Si", 0.5004, 0.8335, 0.5428], ["Si", 0.4997, 0.3326, 0.5428], ["Si", 0.6668, 0.6675, 0.5428], ["Si", 0.8347, 0.0003, 0.5433], ["Si", 0.6669, 0.1671, 0.5431], ["Si", 0.8344, 0.4997, 0.5431], ["Si", 0.9996, 0.8337, 0.5431], ["Si", 0.0008, 0.3337, 0.5439], ["C", 0.1667, 0.5, 0.5294], ["C", 0.3333, 0.8333, 0.5294], ["C", 0.1667, 1.0, 0.5294], ["C", 0.3333, 0.3333, 0.5294], ["C", 0.5, 0.6667, 0.5294], ["C", 0.5, 0.1667, 0.5294], ["C", 0.6667, 0.5, 0.5294], ["C", 0.8333, 0.8333, 0.5294], ["C", 0.6667, 1.0, 0.5294], ["C", 0.8333, 0.3333, 0.5294], ["C", 0.0, 0.6667, 0.5294], ["C", 0.0, 0.1667, 0.5294], ["Si", 0.1667, 0.5, 0.4881], ["Si", 0.3333, 0.8333, 0.4881], ["Si", 0.1667, 1.0, 0.4881], ["Si", 0.3333, 0.3333, 0.4881], ["Si", 0.5, 0.6667, 0.4881], ["Si", 0.5, 0.1667, 0.4881], ["Si", 0.6667, 0.5, 0.4881], ["Si", 0.8333, 0.8333, 0.4881], ["Si", 0.6667, 1.0, 0.4881], ["Si", 0.8333, 0.3333, 0.4881], ["Si", 0.0, 0.6667, 0.4881], ["Si", 0.0, 0.1667, 0.4881], ["C", 0.1667, 0.6667, 0.4743], ["C", 0.3333, 0.0, 0.4743], ["C", 0.1667, 0.1667, 0.4743], ["C", 0.3333, 0.5, 0.4743], ["C", 0.5, 0.8333, 0.4743], ["C", 0.5, 0.3333, 0.4743], ["C", 0.6667, 0.6667, 0.4743], ["C", 0.8333, 0.0, 0.4743], ["C", 0.6667, 0.1667, 0.4743], ["C", 0.8333, 0.5, 0.4743], ["C", 0.0, 0.8333, 0.4743], ["C", 0.0, 0.3333, 0.4743], ["Si", 0.1667, 0.6667, 0.4331], ["Si", 0.3333, 0.0, 0.4331], ["Si", 0.1667, 0.1667, 0.4331], ["Si", 0.3333, 0.5, 0.4331], ["Si", 0.5, 0.8333, 0.4331], ["Si", 0.5, 0.3333, 0.4331], ["Si", 0.6667, 0.6667, 0.4331], ["Si", 0.8333, 0.0, 0.4331], ["Si", 0.6667, 0.1667, 0.4331], ["Si", 0.8333, 0.5, 0.4331], ["Si", 0.0, 0.8333, 0.4331], ["Si", 0.0, 0.3333, 0.4331], ["C", 1.0, 0.5, 0.4195], ["C", 0.1667, 0.8333, 0.4195], ["C", 0.0, 0.0, 0.4195], ["C", 0.1667, 0.3333, 0.4195], ["C", 0.3333, 0.6667, 0.4195], ["C", 0.3333, 0.1667, 0.4195], ["C", 0.5, 0.5, 0.4195], ["C", 0.6667, 0.8333, 0.4195], ["C", 0.5, 1.0, 0.4195], ["C", 0.6667, 0.3333, 0.4195], ["C", 0.8333, 0.6667, 0.4195], ["C", 0.8333, 0.1667, 0.4195], ["Si", 1.0, 0.5, 0.3782], ["Si", 0.1667, 0.8333, 0.3782], ["Si", 0.0, 0.0, 0.3782], ["Si", 0.1667, 0.3333, 0.3782], ["Si", 0.3333, 0.6667, 0.3782], ["Si", 0.3333, 0.1667, 0.3782], ["Si", 0.5, 0.5, 0.3782], ["Si", 0.6667, 0.8333, 0.3782], ["Si", 0.5, 1.0, 0.3782], ["Si", 0.6667, 0.3333, 0.3782], ["Si", 0.8333, 0.6667, 0.3782], ["Si", 0.8333, 0.1667, 0.3782], ["C", 0.1667, 0.6667, 0.3644], ["C", 0.3333, 0.0, 0.3644], ["C", 0.1667, 0.1667, 0.3644], ["C", 0.3333, 0.5, 0.3644], ["C", 0.5, 0.8333, 0.3644], ["C", 0.5, 0.3333, 0.3644], ["C", 0.6667, 0.6667, 0.3644], ["C", 0.8333, 0.0, 0.3644], ["C", 0.6667, 0.1667, 0.3644], ["C", 0.8333, 0.5, 0.3644], ["C", 0.0, 0.8333, 0.3644], ["C", 0.0, 0.3333, 0.3644], ["H", 0.1667, 0.6667, 0.3411], ["H", 0.3333, 0.0, 0.3411], ["H", 0.1667, 0.1667, 0.3411], ["H", 0.3333, 0.5, 0.3411], ["H", 0.5, 0.8333, 0.3411], ["H", 0.5, 0.3333, 0.3411], ["H", 0.6667, 0.6667, 0.3411], ["H", 0.8333, 0.0, 0.3411], ["H", 0.6667, 0.1667, 0.3411], ["H", 0.8333, 0.5, 0.3411], ["H", 0.0, 0.8333, 0.3411], ["H", 0.0, 0.3333, 0.3411], ["Si", 0.9858, 0.4918, 0.9993], ["Si", 0.163, 0.835, 0.0006], ["Si", 0.0002, 0.007, 0.9996], ["Si", 0.1683, 0.3396, 0.0004], ["Si", 0.3279, 0.674, 0.9983], ["Si", 0.3304, 0.175, 0.0008], ["Si", 0.4969, 0.504, 0.0028], ["Si", 0.6659, 0.8342, 0.9992], ["Si", 0.5023, 0.0101, 0.999], ["Si", 0.6572, 0.3348, 0.0008], ["Si", 0.8267, 0.6685, 0.9996], ["Si", 0.8367, 0.1697, 0.9999], ["C", 0.158, 0.664, 0.0128], ["C", 0.3323, 0.0053, 0.0128], ["C", 0.1642, 0.1712, 0.0144], ["C", 0.3309, 0.5085, 0.0139], ["C", 0.4987, 0.8388, 0.0116], ["C", 0.4956, 0.3363, 0.0157], ["C", 0.664, 0.6699, 0.0146], ["C", 0.8311, 0.0013, 0.0132], ["C", 0.6691, 0.1721, 0.0134], ["C", 0.8266, 0.5019, 0.0133], ["C", 0.9965, 0.8364, 0.0128], ["C", 0.0004, 0.3353, 0.0138], ["Si", 0.1649, 0.6653, 0.0545], ["Si", 0.3335, 0.0012, 0.0546], ["Si", 0.1662, 0.1674, 0.0553], ["Si", 0.3325, 0.502, 0.0551], ["Si", 0.4998, 0.8342, 0.0541], ["Si", 0.4993, 0.3335, 0.0559], ["Si", 0.6665, 0.6674, 0.0553], ["Si", 0.8329, 0.0002, 0.0547], ["Si", 0.6672, 0.1674, 0.0548], ["Si", 0.8322, 0.5005, 0.0548], ["Si", 0.9993, 0.8339, 0.0546], ["Si", 0.0004, 0.3338, 0.055], ["C", 0.1667, 0.5, 0.0686], ["C", 0.3333, 0.8333, 0.0686], ["C", 0.1667, 1.0, 0.0686], ["C", 0.3333, 0.3333, 0.0686], ["C", 0.5, 0.6667, 0.0686], ["C", 0.5, 0.1667, 0.0686], ["C", 0.6667, 0.5, 0.0686], ["C", 0.8333, 0.8333, 0.0686], ["C", 0.6667, 1.0, 0.0686], ["C", 0.8333, 0.3333, 0.0686], ["C", 0.0, 0.6667, 0.0686], ["C", 0.0, 0.1667, 0.0686], ["Si", 0.1667, 0.5, 0.1099], ["Si", 0.3333, 0.8333, 0.1099], ["Si", 0.1667, 1.0, 0.1099], ["Si", 0.3333, 0.3333, 0.1099], ["Si", 0.5, 0.6667, 0.1099], ["Si", 0.5, 0.1667, 0.1099], ["Si", 0.6667, 0.5, 0.1099], ["Si", 0.8333, 0.8333, 0.1099], ["Si", 0.6667, 1.0, 0.1099], ["Si", 0.8333, 0.3333, 0.1099], ["Si", 0.0, 0.6667, 0.1099], ["Si", 0.0, 0.1667, 0.1099], ["C", 0.1667, 0.6667, 0.1236], ["C", 0.3333, 0.0, 0.1236], ["C", 0.1667, 0.1667, 0.1236], ["C", 0.3333, 0.5, 0.1236], ["C", 0.5, 0.8333, 0.1236], ["C", 0.5, 0.3333, 0.1236], ["C", 0.6667, 0.6667, 0.1236], ["C", 0.8333, 0.0, 0.1236], ["C", 0.6667, 0.1667, 0.1236], ["C", 0.8333, 0.5, 0.1236], ["C", 0.0, 0.8333, 0.1236], ["C", 0.0, 0.3333, 0.1236], ["Si", 0.1667, 0.6667, 0.1648], ["Si", 0.3333, 0.0, 0.1648], ["Si", 0.1667, 0.1667, 0.1648], ["Si", 0.3333, 0.5, 0.1648], ["Si", 0.5, 0.8333, 0.1648], ["Si", 0.5, 0.3333, 0.1648], ["Si", 0.6667, 0.6667, 0.1648], ["Si", 0.8333, 0.0, 0.1648], ["Si", 0.6667, 0.1667, 0.1648], ["Si", 0.8333, 0.5, 0.1648], ["Si", 0.0, 0.8333, 0.1648], ["Si", 0.0, 0.3333, 0.1648], ["C", 1.0, 0.5, 0.1784], ["C", 0.1667, 0.8333, 0.1784], ["C", 0.0, 0.0, 0.1784], ["C", 0.1667, 0.3333, 0.1784], ["C", 0.3333, 0.6667, 0.1784], ["C", 0.3333, 0.1667, 0.1784], ["C", 0.5, 0.5, 0.1784], ["C", 0.6667, 0.8333, 0.1784], ["C", 0.5, 1.0, 0.1784], ["C", 0.6667, 0.3333, 0.1784], ["C", 0.8333, 0.6667, 0.1784], ["C", 0.8333, 0.1667, 0.1784], ["Si", 1.0, 0.5, 0.2198], ["Si", 0.1667, 0.8333, 0.2198], ["Si", 0.0, 0.0, 0.2198], ["Si", 0.1667, 0.3333, 0.2198], ["Si", 0.3333, 0.6667, 0.2198], ["Si", 0.3333, 0.1667, 0.2198], ["Si", 0.5, 0.5, 0.2198], ["Si", 0.6667, 0.8333, 0.2198], ["Si", 0.5, 1.0, 0.2198], ["Si", 0.6667, 0.3333, 0.2198], ["Si", 0.8333, 0.6667, 0.2198], ["Si", 0.8333, 0.1667, 0.2198], ["C", 0.1667, 0.6667, 0.2335], ["C", 0.3333, 0.0, 0.2335], ["C", 0.1667, 0.1667, 0.2335], ["C", 0.3333, 0.5, 0.2335], ["C", 0.5, 0.8333, 0.2335], ["C", 0.5, 0.3333, 0.2335], ["C", 0.6667, 0.6667, 0.2335], ["C", 0.8333, 0.0, 0.2335], ["C", 0.6667, 0.1667, 0.2335], ["C", 0.8333, 0.5, 0.2335], ["C", 0.0, 0.8333, 0.2335], ["C", 0.0, 0.3333, 0.2335], ["H", 0.1667, 0.6667, 0.2569], ["H", 0.3333, 0.0, 0.2569], ["H", 0.1667, 0.1667, 0.2569], ["H", 0.3333, 0.5, 0.2569], ["H", 0.5, 0.8333, 0.2569], ["H", 0.5, 0.3333, 0.2569], ["H", 0.6667, 0.6667, 0.2569], ["H", 0.8333, 0.0, 0.2569], ["H", 0.6667, 0.1667, 0.2569], ["H", 0.8333, 0.5, 0.2569], ["H", 0.0, 0.8333, 0.2569], ["H", 0.0, 0.3333, 0.2569], ["O", 0.8141, 0.1473, 0.6335], ["Zr", 0.519, 0.2901, 0.746], ["O", 0.3695, 0.9636, 0.8159], ["O", 0.9756, 0.4733, 0.637], ["O", 0.9617, 0.5586, 0.8763], ["O", 0.7048, 0.305, 0.8526], ["O", 0.3291, 0.308, 0.7298], ["Si", 0.5701, 0.1826, 0.9426], ["O", 0.9536, 0.3922, 0.6988], ["Si", 0.6708, 0.0041, 0.6465], ["O", 0.9108, 0.8058, 0.6783], ["O", 0.0079, 0.0252, 0.9645], ["Si", 0.0041, 0.145, 0.8738], ["O", 0.5445, 0.8545, 0.8108], ["O", 0.3181, 0.6955, 0.9623], ["O", 0.6772, 0.3437, 0.774], ["O", 0.9964, 0.9932, 0.8625], ["Si", 0.7387, 0.7405, 0.9424], ["O", 0.958, 0.3593, 0.7572], ["Si", 0.6409, 0.416, 0.8499], ["O", 0.3255, 0.1692, 0.6342], ["O", 0.2044, 0.0744, 0.8238], ["O", 0.4517, 0.5779, 0.8734], ["Si", 0.3426, 0.3557, 0.9518], ["O", 0.7828, 0.5661, 0.8385], ["Si", 0.5431, 0.8392, 0.7762], ["O", 0.1683, 0.8318, 0.9653], ["O", 0.0322, 0.2105, 0.7226], ["O", 0.6741, 0.8617, 0.6335], ["O", 0.1984, 0.5417, 0.8825], ["O", 0.3809, 0.7515, 0.7161], ["Si", 0.2347, 0.7621, 0.9428], ["O", 0.1868, 0.193, 0.6816], ["O", 0.8587, 0.1791, 0.9643], ["O", 0.2605, 0.0056, 0.8734], ["O", 0.7768, 0.1845, 0.8101], ["O", 0.6164, 0.6361, 0.92], ["O", 0.3691, 0.6572, 0.6325], ["O", 0.9211, 0.7602, 0.7412], ["O", 0.3704, 0.7754, 0.8551], ["O", 0.8753, 0.1741, 0.8625], ["Zr", 0.4267, 0.5521, 0.7246], ["Si", 0.0492, 0.798, 0.6659], ["O", 0.9417, 0.4491, 0.9648], ["O", 0.0122, 0.5387, 0.8209], ["O", 0.3255, 0.8835, 0.9183], ["Zr", 0.7481, 0.2106, 0.768], ["O", 0.7221, 0.235, 0.9262], ["Si", 0.6677, 0.4977, 0.6467], ["O", 0.6002, 0.1509, 0.7329], ["O", 0.3324, 0.207, 0.9653], ["O", 0.5118, 0.0369, 0.9633], ["O", 0.6624, 0.3518, 0.6332], ["O", 0.1067, 0.786, 0.633], ["Si", 0.1218, 0.9598, 0.8519], ["Si", 0.2888, 0.7668, 0.7435], ["O", 0.1871, 0.9578, 0.6733], ["O", 0.1876, 0.5366, 0.6727], ["Si", 0.1858, 0.0901, 0.656], ["Si", 0.3002, 0.0153, 0.9079], ["O", 0.5252, 0.9999, 0.6333], ["Si", 0.7431, 0.1792, 0.8448], ["O", 0.4819, 0.492, 0.9674], ["O", 0.0409, 0.0246, 0.6344], ["O", 0.1611, 0.0107, 0.9226], ["O", 0.1267, 0.0333, 0.7318], ["O", 0.5929, 0.5033, 0.7345], ["O", 0.2138, 0.3715, 0.6341], ["Si", 0.5094, 0.5097, 0.8983], ["O", 0.05, 0.7918, 0.8427], ["Zr", 0.1213, 0.4825, 0.7935], ["O", 0.6383, 0.7664, 0.7127], ["Zr", 0.2852, 0.3227, 0.8259], ["O", 0.1017, 0.64, 0.9249], ["O", 0.4944, 0.369, 0.8309], ["O", 0.6869, 0.5098, 0.6809], ["O", 0.4516, 0.1573, 0.9178], ["O", 0.6766, 0.8218, 0.9637], ["O", 0.3778, 0.1664, 0.778], ["Si", 0.0881, 0.8793, 0.7457], ["O", 0.6235, 0.3181, 0.9657], ["O", 0.0254, 0.6515, 0.6819], ["O", 0.2031, 0.655, 0.7697], ["O", 0.1431, 0.9029, 0.7797], ["O", 0.4108, 0.5249, 0.681], ["Si", 0.0274, 0.508, 0.6714], ["O", 0.5969, 0.4411, 0.8828], ["Si", 0.3293, 0.6092, 0.8599], ["Zr", 0.7706, 0.6832, 0.7094], ["O", 0.9844, 0.3695, 0.9141], ["O", 0.6683, 0.0129, 0.6811], ["O", 0.8701, 0.8536, 0.922], ["O", 0.8087, 0.6391, 0.6319], ["O", 0.1602, 0.2667, 0.8607], ["Si", 0.1704, 0.1865, 0.7171], ["O", 0.6904, 0.9745, 0.7602], ["O", 0.2089, 0.481, 0.7316], ["O", 0.2854, 0.5272, 0.8282], ["O", 0.003, 0.1289, 0.9094], ["O", 0.1942, 0.3486, 0.9644], ["Si", 0.0117, 0.0069, 0.9294], ["O", 0.1693, 0.3213, 0.7929], ["O", 0.4335, 0.8937, 0.7611], ["O", 0.3714, 0.3855, 0.9174], ["O", 0.5925, 0.033, 0.8531], ["O", 0.1929, 0.8288, 0.7298], ["Si", 0.2815, 0.0255, 0.7974], ["Si", 0.8799, 0.3095, 0.9422], ["Si", 0.3067, 0.5184, 0.655], ["O", 0.4905, 0.6804, 0.7643], ["Si", 0.4659, 0.9098, 0.8338], ["O", 0.5258, 0.4995, 0.6322], ["Zr", 0.5858, 0.9276, 0.7185], ["Si", 0.9521, 0.614, 0.8437], ["O", 0.8062, 0.6665, 0.9641], ["Si", 0.0421, 0.3667, 0.7255], ["Si", 0.059, 0.527, 0.8987]]}, "structure_after_r2scan": {"lattice_angstrom": [[9.228, 5.328, 0.0], [-9.228, 5.328, 0.0], [0.0, 0.0, 45.83]], "sites_fractional": [["Si", 0.9978, 0.494, 0.6006], ["Si", 0.1575, 0.8225, 0.5988], ["Si", 0.0081, 0.0039, 0.5985], ["Si", 0.1767, 0.3391, 0.5986], ["Si", 0.3423, 0.6652, 0.5976], ["Si", 0.3344, 0.1663, 0.5982], ["Si", 0.5048, 0.4987, 0.5965], ["Si", 0.67, 0.8353, 0.5977], ["Si", 0.502, 0.9983, 0.5979], ["Si", 0.6676, 0.3326, 0.5972], ["Si", 0.8323, 0.6637, 0.5966], ["Si", 0.8348, 0.1648, 0.5979], ["C", 0.1684, 0.6612, 0.5862], ["C", 0.3306, 0.9948, 0.5865], ["C", 0.1708, 0.17, 0.5843], ["C", 0.339, 0.5, 0.5831], ["C", 0.5027, 0.8337, 0.5837], ["C", 0.5003, 0.3299, 0.5836], ["C", 0.6682, 0.6684, 0.5837], ["C", 0.839, 0.0005, 0.5846], ["C", 0.6681, 0.1666, 0.5842], ["C", 0.8368, 0.4985, 0.584], ["C", 0.999, 0.833, 0.5843], ["C", 0.0034, 0.3321, 0.5861], ["Si", 0.1665, 0.6652, 0.5439], ["Si", 0.3326, 0.9986, 0.5438], ["Si", 0.1673, 0.1677, 0.5432], ["Si", 0.3344, 0.4997, 0.5426], ["Si", 0.5003, 0.8332, 0.5429], ["Si", 0.4994, 0.3323, 0.5428], ["Si", 0.6667, 0.6675, 0.5428], ["Si", 0.8348, 0.0, 0.5433], ["Si", 0.6669, 0.1669, 0.5431], ["Si", 0.8345, 0.4995, 0.5431], ["Si", 0.9994, 0.8334, 0.5431], ["Si", 0.0005, 0.3331, 0.5438], ["C", 0.1667, 0.5, 0.5294], ["C", 0.3333, 0.8333, 0.5294], ["C", 0.1667, 1.0, 0.5294], ["C", 0.3333, 0.3333, 0.5294], ["C", 0.5, 0.6667, 0.5294], ["C", 0.5, 0.1667, 0.5294], ["C", 0.6667, 0.5, 0.5294], ["C", 0.8333, 0.8333, 0.5294], ["C", 0.6667, 1.0, 0.5294], ["C", 0.8333, 0.3333, 0.5294], ["C", 0.0, 0.6667, 0.5294], ["C", 0.0, 0.1667, 0.5294], ["Si", 0.1667, 0.5, 0.4881], ["Si", 0.3333, 0.8333, 0.4881], ["Si", 0.1667, 1.0, 0.4881], ["Si", 0.3333, 0.3333, 0.4881], ["Si", 0.5, 0.6667, 0.4881], ["Si", 0.5, 0.1667, 0.4881], ["Si", 0.6667, 0.5, 0.4881], ["Si", 0.8333, 0.8333, 0.4881], ["Si", 0.6667, 1.0, 0.4881], ["Si", 0.8333, 0.3333, 0.4881], ["Si", 0.0, 0.6667, 0.4881], ["Si", 0.0, 0.1667, 0.4881], ["C", 0.1667, 0.6667, 0.4743], ["C", 0.3333, 0.0, 0.4743], ["C", 0.1667, 0.1667, 0.4743], ["C", 0.3333, 0.5, 0.4743], ["C", 0.5, 0.8333, 0.4743], ["C", 0.5, 0.3333, 0.4743], ["C", 0.6667, 0.6667, 0.4743], ["C", 0.8333, 0.0, 0.4743], ["C", 0.6667, 0.1667, 0.4743], ["C", 0.8333, 0.5, 0.4743], ["C", 0.0, 0.8333, 0.4743], ["C", 0.0, 0.3333, 0.4743], ["Si", 0.1667, 0.6667, 0.4331], ["Si", 0.3333, 0.0, 0.4331], ["Si", 0.1667, 0.1667, 0.4331], ["Si", 0.3333, 0.5, 0.4331], ["Si", 0.5, 0.8333, 0.4331], ["Si", 0.5, 0.3333, 0.4331], ["Si", 0.6667, 0.6667, 0.4331], ["Si", 0.8333, 0.0, 0.4331], ["Si", 0.6667, 0.1667, 0.4331], ["Si", 0.8333, 0.5, 0.4331], ["Si", 0.0, 0.8333, 0.4331], ["Si", 0.0, 0.3333, 0.4331], ["C", 1.0, 0.5, 0.4195], ["C", 0.1667, 0.8333, 0.4195], ["C", 0.0, 0.0, 0.4195], ["C", 0.1667, 0.3333, 0.4195], ["C", 0.3333, 0.6667, 0.4195], ["C", 0.3333, 0.1667, 0.4195], ["C", 0.5, 0.5, 0.4195], ["C", 0.6667, 0.8333, 0.4195], ["C", 0.5, 1.0, 0.4195], ["C", 0.6667, 0.3333, 0.4195], ["C", 0.8333, 0.6667, 0.4195], ["C", 0.8333, 0.1667, 0.4195], ["Si", 1.0, 0.5, 0.3782], ["Si", 0.1667, 0.8333, 0.3782], ["Si", 0.0, 0.0, 0.3782], ["Si", 0.1667, 0.3333, 0.3782], ["Si", 0.3333, 0.6667, 0.3782], ["Si", 0.3333, 0.1667, 0.3782], ["Si", 0.5, 0.5, 0.3782], ["Si", 0.6667, 0.8333, 0.3782], ["Si", 0.5, 1.0, 0.3782], ["Si", 0.6667, 0.3333, 0.3782], ["Si", 0.8333, 0.6667, 0.3782], ["Si", 0.8333, 0.1667, 0.3782], ["C", 0.1667, 0.6667, 0.3644], ["C", 0.3333, 0.0, 0.3644], ["C", 0.1667, 0.1667, 0.3644], ["C", 0.3333, 0.5, 0.3644], ["C", 0.5, 0.8333, 0.3644], ["C", 0.5, 0.3333, 0.3644], ["C", 0.6667, 0.6667, 0.3644], ["C", 0.8333, 0.0, 0.3644], ["C", 0.6667, 0.1667, 0.3644], ["C", 0.8333, 0.5, 0.3644], ["C", 0.0, 0.8333, 0.3644], ["C", 0.0, 0.3333, 0.3644], ["H", 0.1667, 0.6667, 0.3411], ["H", 0.3333, 0.0, 0.3411], ["H", 0.1667, 0.1667, 0.3411], ["H", 0.3333, 0.5, 0.3411], ["H", 0.5, 0.8333, 0.3411], ["H", 0.5, 0.3333, 0.3411], ["H", 0.6667, 0.6667, 0.3411], ["H", 0.8333, 0.0, 0.3411], ["H", 0.6667, 0.1667, 0.3411], ["H", 0.8333, 0.5, 0.3411], ["H", 0.0, 0.8333, 0.3411], ["H", 0.0, 0.3333, 0.3411], ["Si", 0.9869, 0.4903, 0.9993], ["Si", 0.1625, 0.831, 0.0002], ["Si", 0.0006, 0.0045, 0.9996], ["Si", 0.1686, 0.3373, 0.0002], ["Si", 0.3286, 0.6709, 0.9987], ["Si", 0.3305, 0.1727, 0.0006], ["Si", 0.4972, 0.5019, 0.0027], ["Si", 0.6662, 0.8316, 0.9991], ["Si", 0.5027, 0.0076, 0.9989], ["Si", 0.6572, 0.3324, 0.0007], ["Si", 0.8269, 0.6658, 0.9997], ["Si", 0.8364, 0.1674, 0.0001], ["C", 0.1588, 0.6619, 0.013], ["C", 0.3318, 0.0025, 0.0123], ["C", 0.1643, 0.1689, 0.0143], ["C", 0.3313, 0.5062, 0.014], ["C", 0.4994, 0.8368, 0.0115], ["C", 0.496, 0.3345, 0.0156], ["C", 0.6642, 0.6677, 0.0146], ["C", 0.8313, 0.9992, 0.0131], ["C", 0.6689, 0.1699, 0.0135], ["C", 0.8271, 0.4998, 0.0132], ["C", 0.9972, 0.8343, 0.0126], ["C", 0.0008, 0.3336, 0.0138], ["Si", 0.1648, 0.6647, 0.0545], ["Si", 0.3332, 0.0008, 0.0544], ["Si", 0.1661, 0.167, 0.0551], ["Si", 0.3325, 0.5015, 0.055], ["Si", 0.5001, 0.8339, 0.0541], ["Si", 0.4993, 0.3333, 0.0557], ["Si", 0.6664, 0.6669, 0.0553], ["Si", 0.8328, 0.9997, 0.0546], ["Si", 0.6672, 0.1671, 0.0548], ["Si", 0.8322, 0.5, 0.0547], ["Si", 0.9994, 0.8334, 0.0544], ["Si", 0.0007, 0.3335, 0.0549], ["C", 0.1667, 0.5, 0.0686], ["C", 0.3333, 0.8333, 0.0686], ["C", 0.1667, 1.0, 0.0686], ["C", 0.3333, 0.3333, 0.0686], ["C", 0.5, 0.6667, 0.0686], ["C", 0.5, 0.1667, 0.0686], ["C", 0.6667, 0.5, 0.0686], ["C", 0.8333, 0.8333, 0.0686], ["C", 0.6667, 1.0, 0.0686], ["C", 0.8333, 0.3333, 0.0686], ["C", 0.0, 0.6667, 0.0686], ["C", 0.0, 0.1667, 0.0686], ["Si", 0.1667, 0.5, 0.1099], ["Si", 0.3333, 0.8333, 0.1099], ["Si", 0.1667, 1.0, 0.1099], ["Si", 0.3333, 0.3333, 0.1099], ["Si", 0.5, 0.6667, 0.1099], ["Si", 0.5, 0.1667, 0.1099], ["Si", 0.6667, 0.5, 0.1099], ["Si", 0.8333, 0.8333, 0.1099], ["Si", 0.6667, 1.0, 0.1099], ["Si", 0.8333, 0.3333, 0.1099], ["Si", 0.0, 0.6667, 0.1099], ["Si", 0.0, 0.1667, 0.1099], ["C", 0.1667, 0.6667, 0.1236], ["C", 0.3333, 0.0, 0.1236], ["C", 0.1667, 0.1667, 0.1236], ["C", 0.3333, 0.5, 0.1236], ["C", 0.5, 0.8333, 0.1236], ["C", 0.5, 0.3333, 0.1236], ["C", 0.6667, 0.6667, 0.1236], ["C", 0.8333, 0.0, 0.1236], ["C", 0.6667, 0.1667, 0.1236], ["C", 0.8333, 0.5, 0.1236], ["C", 0.0, 0.8333, 0.1236], ["C", 0.0, 0.3333, 0.1236], ["Si", 0.1667, 0.6667, 0.1648], ["Si", 0.3333, 0.0, 0.1648], ["Si", 0.1667, 0.1667, 0.1648], ["Si", 0.3333, 0.5, 0.1648], ["Si", 0.5, 0.8333, 0.1648], ["Si", 0.5, 0.3333, 0.1648], ["Si", 0.6667, 0.6667, 0.1648], ["Si", 0.8333, 0.0, 0.1648], ["Si", 0.6667, 0.1667, 0.1648], ["Si", 0.8333, 0.5, 0.1648], ["Si", 0.0, 0.8333, 0.1648], ["Si", 0.0, 0.3333, 0.1648], ["C", 1.0, 0.5, 0.1784], ["C", 0.1667, 0.8333, 0.1784], ["C", 0.0, 0.0, 0.1784], ["C", 0.1667, 0.3333, 0.1784], ["C", 0.3333, 0.6667, 0.1784], ["C", 0.3333, 0.1667, 0.1784], ["C", 0.5, 0.5, 0.1784], ["C", 0.6667, 0.8333, 0.1784], ["C", 0.5, 1.0, 0.1784], ["C", 0.6667, 0.3333, 0.1784], ["C", 0.8333, 0.6667, 0.1784], ["C", 0.8333, 0.1667, 0.1784], ["Si", 1.0, 0.5, 0.2198], ["Si", 0.1667, 0.8333, 0.2198], ["Si", 0.0, 0.0, 0.2198], ["Si", 0.1667, 0.3333, 0.2198], ["Si", 0.3333, 0.6667, 0.2198], ["Si", 0.3333, 0.1667, 0.2198], ["Si", 0.5, 0.5, 0.2198], ["Si", 0.6667, 0.8333, 0.2198], ["Si", 0.5, 1.0, 0.2198], ["Si", 0.6667, 0.3333, 0.2198], ["Si", 0.8333, 0.6667, 0.2198], ["Si", 0.8333, 0.1667, 0.2198], ["C", 0.1667, 0.6667, 0.2335], ["C", 0.3333, 0.0, 0.2335], ["C", 0.1667, 0.1667, 0.2335], ["C", 0.3333, 0.5, 0.2335], ["C", 0.5, 0.8333, 0.2335], ["C", 0.5, 0.3333, 0.2335], ["C", 0.6667, 0.6667, 0.2335], ["C", 0.8333, 0.0, 0.2335], ["C", 0.6667, 0.1667, 0.2335], ["C", 0.8333, 0.5, 0.2335], ["C", 0.0, 0.8333, 0.2335], ["C", 0.0, 0.3333, 0.2335], ["H", 0.1667, 0.6667, 0.2569], ["H", 0.3333, 0.0, 0.2569], ["H", 0.1667, 0.1667, 0.2569], ["H", 0.3333, 0.5, 0.2569], ["H", 0.5, 0.8333, 0.2569], ["H", 0.5, 0.3333, 0.2569], ["H", 0.6667, 0.6667, 0.2569], ["H", 0.8333, 0.0, 0.2569], ["H", 0.6667, 0.1667, 0.2569], ["H", 0.8333, 0.5, 0.2569], ["H", 0.0, 0.8333, 0.2569], ["H", 0.0, 0.3333, 0.2569], ["O", 0.8134, 0.1453, 0.6336], ["Zr", 0.5214, 0.2826, 0.7474], ["O", 0.3752, 0.9523, 0.8153], ["O", 0.9775, 0.4693, 0.6367], ["O", 0.9653, 0.5384, 0.8753], ["O", 0.6994, 0.2833, 0.8542], ["O", 0.3293, 0.2975, 0.7296], ["Si", 0.5723, 0.1788, 0.9426], ["O", 0.9564, 0.3837, 0.6983], ["Si", 0.6705, 0.002, 0.6464], ["O", 0.9122, 0.8021, 0.6787], ["O", 0.0102, 0.022, 0.9643], ["Si", 0.0053, 0.1278, 0.873], ["O", 0.5456, 0.8402, 0.81], ["O", 0.3189, 0.6881, 0.9627], ["O", 0.6772, 0.334, 0.776], ["O", 0.9938, 0.9729, 0.8626], ["Si", 0.7395, 0.7354, 0.9425], ["O", 0.9579, 0.3478, 0.7568], ["Si", 0.6421, 0.3993, 0.8505], ["O", 0.3247, 0.165, 0.6341], ["O", 0.201, 0.0525, 0.8242], ["O", 0.4589, 0.5708, 0.8728], ["Si", 0.3438, 0.3536, 0.9517], ["O", 0.7852, 0.5438, 0.8376], ["Si", 0.5475, 0.8287, 0.7755], ["O", 0.1622, 0.8165, 0.9648], ["O", 0.0323, 0.1989, 0.7226], ["O", 0.6737, 0.86, 0.6334], ["O", 0.1987, 0.5169, 0.8812], ["O", 0.3822, 0.737, 0.7154], ["Si", 0.2353, 0.7518, 0.9427], ["O", 0.1859, 0.1846, 0.6816], ["O", 0.858, 0.1758, 0.9645], ["O", 0.258, 0.9869, 0.8739], ["O", 0.7711, 0.1676, 0.8107], ["O", 0.6203, 0.6304, 0.9196], ["O", 0.3694, 0.6537, 0.6324], ["O", 0.9259, 0.7493, 0.7412], ["O", 0.3637, 0.7538, 0.8533], ["O", 0.8743, 0.1554, 0.8624], ["Zr", 0.4263, 0.5378, 0.7238], ["Si", 0.0485, 0.7919, 0.6655], ["O", 0.9447, 0.4482, 0.9646], ["O", 0.0166, 0.5212, 0.8197], ["O", 0.3303, 0.8763, 0.9191], ["Zr", 0.7478, 0.2014, 0.7687], ["O", 0.7248, 0.2344, 0.9262], ["Si", 0.6678, 0.4951, 0.6462], ["O", 0.6, 0.1489, 0.7344], ["O", 0.3333, 0.205, 0.965], ["O", 0.5151, 0.0338, 0.9633], ["O", 0.6636, 0.3503, 0.6328], ["O", 0.1048, 0.7805, 0.6327], ["Si", 0.1191, 0.9388, 0.8523], ["Si", 0.2918, 0.7547, 0.7428], ["O", 0.1873, 0.9513, 0.6729], ["O", 0.1901, 0.5381, 0.6728], ["Si", 0.1848, 0.0836, 0.6555], ["Si", 0.3021, 0.0051, 0.9083], ["O", 0.5252, 0.9984, 0.6334], ["Si", 0.7399, 0.1599, 0.8455], ["O", 0.4821, 0.4902, 0.9672], ["O", 0.0401, 0.0197, 0.6342], ["O", 0.163, 0.9994, 0.9232], ["O", 0.1305, 0.0226, 0.7314], ["O", 0.5951, 0.4927, 0.7344], ["O", 0.2101, 0.3678, 0.634], ["Si", 0.5145, 0.5027, 0.8981], ["O", 0.0507, 0.7724, 0.8422], ["Zr", 0.1295, 0.4692, 0.7924], ["O", 0.6401, 0.7539, 0.7116], ["Zr", 0.2854, 0.2976, 0.8236], ["O", 0.1116, 0.631, 0.9229], ["O", 0.4953, 0.3512, 0.8316], ["O", 0.6868, 0.5046, 0.6805], ["O", 0.453, 0.1496, 0.9174], ["O", 0.6768, 0.8164, 0.9635], ["O", 0.3749, 0.1619, 0.7803], ["Si", 0.0931, 0.8683, 0.745], ["O", 0.6233, 0.3139, 0.9656], ["O", 0.0193, 0.6426, 0.6815], ["O", 0.208, 0.6452, 0.7693], ["O", 0.1505, 0.8916, 0.7788], ["O", 0.4056, 0.5131, 0.6807], ["Si", 0.0273, 0.5018, 0.671], ["O", 0.6029, 0.4337, 0.883], ["Si", 0.3302, 0.5897, 0.8586], ["Zr", 0.7748, 0.6731, 0.7092], ["O", 0.9874, 0.3581, 0.9147], ["O", 0.6683, 0.0081, 0.6813], ["O", 0.8716, 0.8484, 0.9222], ["O", 0.8082, 0.638, 0.6318], ["O", 0.158, 0.2456, 0.8581], ["Si", 0.1709, 0.1755, 0.7169], ["O", 0.6935, 0.9646, 0.7595], ["O", 0.2087, 0.4694, 0.7316], ["O", 0.2902, 0.5071, 0.827], ["O", 0.012, 0.1214, 0.9086], ["O", 0.1957, 0.347, 0.9642], ["Si", 0.0152, 0.9998, 0.9296], ["O", 0.1727, 0.3049, 0.7908], ["O", 0.4379, 0.8822, 0.7599], ["O", 0.375, 0.3809, 0.9171], ["O", 0.5911, 0.0109, 0.8537], ["O", 0.1966, 0.8172, 0.7288], ["Si", 0.2835, 0.0123, 0.7977], ["Si", 0.8815, 0.3065, 0.9425], ["Si", 0.3047, 0.5142, 0.6546], ["O", 0.4954, 0.6708, 0.7631], ["Si", 0.4659, 0.8923, 0.8334], ["O", 0.5259, 0.4972, 0.6322], ["Zr", 0.5883, 0.9098, 0.7177], ["Si", 0.9547, 0.594, 0.8428], ["O", 0.8061, 0.6611, 0.9642], ["Si", 0.0419, 0.3554, 0.7252], ["Si", 0.0645, 0.5115, 0.8979]]}, "definitions": "The barrier for holes is the channel's valence edge less the insulator's, and that for electrons is the insulator's conduction edge less the channel's. By our own rule, the glass's valence edge passes over one filled level for every 20 anions, which in oxides usually puts it 0.2 to 0.7 eV under the highest, and with nitrogen can put it further. Its conduction edge passes over up to as many empty levels that are spread over fewer than ten atoms.", "run_times": ["r²SCAN and HSE06 on the channel's crystal (8 atoms): 8 s on 16 vCPUs (Intel Xeon).", "melt, quench and vibrations of the glass with PET-MAD, 6 runs (105 atoms): 2,096 to 2,919 s each on 4 vCPUs (AMD EPYC).", "r²SCAN relaxation of the glass in the DFT code, 6 runs (105 atoms): 147 to 298 s each on 16 vCPUs (AMD EPYC, Intel Xeon).", "levels of the glass in the DFT code, once with HSE06 and twice with dielectric-dependent PBE0, 6 runs (105 atoms): 172 to 448 s each on 16 vCPUs (AMD EPYC, Intel Xeon).", "melt and quench of the insulator on the channel with PET-MAD, 10 runs (285 atoms): 717 to 1,153 s each on 16 vCPUs (AMD EPYC, Intel Xeon).", "r²SCAN relaxation of the stack in the DFT code, 10 runs (381 atoms): 196 to 439 s each on 16 vCPUs (Intel Xeon)."]}